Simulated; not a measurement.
{"formula": "Mg3HgS4", "space_group": "P-43m", "property": "orbital make-up of the electronic states", "method": {"name": "r²SCAN, with Löwdin's projections of the states", "program": "our DFT code", "known_error": "In our tests on 61 crystals, our DFT code and VASP agreed within 0.05 eV on a centre and 1 point on a share nine times in ten, but another choice of orbitals often changes a share by 10 to 60% of itself, and typically moves a centre by 0.1 eV, or by 0.3 for an early metal's d and 0.7 for a metal's p."}, "notes": ["Our DFT code projects the states on free atoms' orbitals, made orthogonal by Löwdin's method, and our own script averages over energy, so counts and shares are approximate.", "A shell's centre is the mean energy of the middle 80% of its filled states, over all its element's atoms, and its marks are the means around their 10% and 90% points. Its count includes its share of the bonds, so a formally empty shell has one too.", "Energies are from the valence-band top, and states are counted down to −17 eV. A shell may have gaps between its marks, so its centre is a mean and needn't be a level. Weight in a distant band can pull a mark far out, and the centre too.", "The shares of the highest filled and the lowest empty state are means over any states that are degenerate with them. Those within 0.3 eV can differ, since a flatter band nearby can outweigh that state.", "These states are calculated without spin–orbit coupling, which would split Hg 5d.", "The remaining notes are on the crystal's structure and ground state.", "The gap in r²SCAN is typically 20 to 30% too narrow, by our tests."], "caution": "Some of these results are doubtful; see the notes after them.", "values": {"filled_shells": {"Hg 5d": {"electrons_per_atom": 10.0, "centre_eV": -5.59, "lower_mark_eV": -5.7, "upper_mark_eV": -4.1}, "S 3p": {"electrons_per_atom": 5.4, "centre_eV": -1.58, "lower_mark_eV": -3.6, "upper_mark_eV": -0.3}}, "shares_within_0.3_eV_of_the_valence_band_top_percent": {"S 3p": 90, "Hg 5d": 7, "the rest": 3}, "shares_within_0.3_eV_of_the_conduction_band_bottom_percent": {"S 3p": 21, "the rest": 78}, "shares_of_the_highest_filled_state_percent": {"S 3p": 91, "Hg 5d": 6, "the rest": 3}, "shares_of_the_lowest_empty_state_percent": {"S 3p": 17, "the rest": 83}}, "structure": {"cell": {"a": 5.724}, "sites": [["Mg", "3c", 0, 0.5, 0.5], ["Hg", "1a", 0, 0, 0], ["S", "4e", 0.2587, 0.2587, 0.2587]], "relaxed_in": "r²SCAN", "starting_structure": "a calculated one, made by putting other elements into a structure from the Materials Project or the Crystallography Open Database and relaxing it with the learned potential PET-OMat"}, "ground_state": {"method": "r²SCAN", "program": "our DFT code", "energy_above_hull_meV_per_atom": 34, "magnetic_order": "none"}, "notes_on_the_results": {"notes": ["The rest of the states lies in shells that aren't named, such as most elements' outer s, or in no orbital, as between the atoms. At the conduction-band bottom it is so large that the named shells are a poor description. Most metals' empty p shells aren't projected on, so their neighbours' counts and shares take in part of that weight."]}, "run_times": {"this_property": ["Our DFT code, r²SCAN single point with density of states (8 atoms, 5×5×5 k-mesh, 10×10×10 k-mesh for the density of states): 12 s on 4 vCPUs (AMD EPYC)."]}}